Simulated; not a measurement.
{"formula": "Sb4As2Se3", "space_group": "C2/m", "property": "quasiparticle band gap", "method": {"name": "G₀W₀ from HSE06, without phonons or spin–orbit coupling", "program": "dft"}, "notes": ["Spin–orbit coupling on Sb can narrow the gap by tenths of an eV or more where its p or d states form a band edge, above all a degenerate one.", "The DFT code gives the quasiparticle levels, and our own scripts extrapolate them in plane waves and k-points and interpolate them onto a denser mesh of k-points."], "caution": "Some of these results are doubtful; see the notes after them.", "structure": {"cell": {"a": 14.017, "b": 3.977, "c": 10.52, "beta": 121.88}, "sites": [["Sb", "4i", 0.184, 0, 0.32], ["Sb", "4i", 0.3969, 0, 0.1053], ["As", "4i", 0.4042, 0, 0.5988], ["Se", "2a", 0, 0, 0], ["Se", "4i", 0.1896, 0, 0.8053]], "relaxed_in": "r²SCAN+rVV10", "starting_structure": "a calculated one from the Alexandria database"}, "values": {"band_gap_eV": 0.0, "numerical_error_eV": 0.08, "quasiparticle_weight_at_valence_top": 0.76, "quasiparticle_weight_at_conduction_bottom": 0.77, "gap_between_the_same_states_in_HSE06_eV": 0.07, "gap_between_the_same_states_with_bare_exchange_eV": 3.0}, "ground_state": {"method": "r²SCAN+rVV10", "program": "dft", "energy_above_hull_meV_per_atom": 76, "band_gap_eV": 0.0, "band_gap_with_spin_orbit_eV": 0.0, "magnetic_order": "none"}, "notes_on_the_results": {"notes": ["G₀W₀ closes the gap, or leaves it under 0.05 eV.", "On 24 k-points, with the screening and the empty bands cut off at 100 eV, G₀W₀'s gap is an unconverged 0.01 eV. Extrapolating the mesh, from 12 and 24 points, changes that by −0.06 eV. Extrapolating the basis, by runs with harder PAW files and cutoffs of up to 260 eV on a coarser mesh, and by a remainder that is fitted to higher cutoffs in small cells, changes it by +0.08 eV. An edge lies between the mesh's points, where the correction is interpolated. The numerical error is about ±0.08 eV, mostly from the k-mesh.", "A gap as narrow as HSE06's screens too strongly, and one step of GW from it is unreliable.", "The remaining notes are on the crystal's structure and ground state.", "The crystal's relaxation moved far from the starting structure.", "The ground state's bands, in r²SCAN+rVV10, touch or overlap only slightly, and that functional can close a real gap."], "on_the_method": {"known_error": "We have no test from so narrow a gap in HSE06, and in our tests on six crystals whose gaps in r²SCAN are too narrow to start from, G₀W₀ from HSE06 without spin–orbit coupling was 0.1 to 0.5 eV wider than the measured gap."}}, "run_times": {"this_property": ["G₀W₀@HSE06 quasiparticle energies with their ground state, 2 runs (9 atoms, 634 bands, 100 eV screening cutoff): 3.4 min (3 k-points) and 4.5 min (12 k-points) on 4 vCPUs (AMD EPYC).", "G₀W₀@HSE06 quasiparticle energies with their ground state, 4 runs (9 atoms): from 2.0 min (24 k-points, 634 bands, 100 eV screening cutoff) to 2.8 min (3 k-points, 2,451 bands, 260 eV screening cutoff) on 16 vCPUs (AMD EPYC), summing to 9.3 min.", "r²SCAN+rVV10 single point with band energies (9 atoms, 200 k-points, bands at 6 k-points): 11 s on 16 vCPUs (AMD EPYC).", "r²SCAN single point, 2 runs (9 atoms): 7 s (48 k-points) and 19 s (160 k-points) on 4 vCPUs.", "r²SCAN single point (9 atoms, 400 k-points): 10 s on 16 vCPUs (Intel Xeon).", "r²SCAN single point with band energies (9 atoms, 200 k-points, bands at 241 k-points): 10 s on 16 vCPUs (AMD EPYC).", "r²SCAN single point with band energies, 2 runs (9 atoms, 200 k-points): 23 s (bands at 33 k-points) and 31 s (bands at 65 k-points) on 4 vCPUs (Intel Xeon 6975P-C).", "Together these used 3.2 vCPU-hours."]}}